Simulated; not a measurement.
{"step": "AlCl2* → AlCl* + Cl*", "face": "Ru(0001)", "about": "Part of a network of reactions for the thermal atomic layer deposition of Ru on itself. The slab was cut from the crystal at rev-vdW-DF2's lattice (a = 2.711, c = 4.276 Å), and is 6.4 Å thick, with its lowest 50% of atoms held. In rev-vdW-DF2's tests of this slab with Cl, CO and an adatom, a finer k-mesh than the energies' moved an energy of adsorption by up to 0.01 eV (0.5%), a wider cell (where the site was the same) by 0.01 eV (0.6%), and more held layers by 0.07 eV (3.3%), where the percentages are of those energies' mean size.", "method": "Plane-wave PAW DFT in our DFT code. rev-vdW-DF2 made the structures and vibrations, from starts that learned potentials proposed, and r²SCAN+rVV10, optB88-vdW and RPBE are single points on those structures. optB88-vdW is close kin to rev-vdW-DF2, so their agreement shows little, and RPBE has no dispersion, so it binds large fragments too weakly. A star marks what is adsorbed. Each fragment is alone in its cell on a clean face, where a film that grows is crowded and rough. Energies are electronic, with no zero-point energy unless they say so. The slab is Ru64, with its lowest 32 atoms held, in a cell of 1.02 nm² by 22.5 Å, with a dipole correction. Its k-mesh is 2×2 shifted for structures and 3×3 shifted for energies, which are extrapolated from a Gaussian smearing of 0.2 eV. Each energy had a search for lower electronic states. rev-vdW-DF2's also tested for a magnet, and the other methods have spin only where it found one. Wavenumbers are with the slab held still, so by the reduced mass the stretch of a bond to one of its atoms is too low, by up to about half where that atom is much the lighter. Reactants and products are each at their lowest found, and apart, from runs that aren't among those timed here. Atoms count as bonded within 1.22 times the sum of their covalent radii plus 0.1 Å, and hollows of different stacking aren't told apart.", "search": "The learned potential PET-MAD began 18 scans and 40 guesses with the bonds half made, and refined the lowest, which it also tried at 24 other places. Another learned potential climbed from 32 copies of the lowest tops. DFT tried 3 of the lowest paths, and a lower one may exist. Moves between sites and conformers are taken to be faster than the step. One calculator jumped between all these structures, which is the likely cause of any warning on its trajectory's energy.", "known_errors": ["Against 15 barriers of small molecules on Ru, Rh, Ir and NiAl, derived from measurements (three are those of functionals that match molecular beams, one of them RPBE), the mean absolute error was 0.41 eV (46% of the mean size) in rev-vdW-DF2, 0.50 (55%) in r²SCAN+rVV10, 0.35 (39%) in optB88-vdW and 0.16 (18%) in RPBE. On average rev-vdW-DF2 put the 7 from the gas 0.56 eV (77%) too low, the 5 splittings on the surface 0.29 eV (31%) too low and the 3 recombinations 0.28 eV (22%) too high. In rev-vdW-DF2, 29 differences between them of over 0.2 eV (0.87 on average) were 58% off, and 86% had the right sign. So rev-vdW-DF2 missed our pass mark (0.2 eV and 25%, with differences under 50% off and 85% right in sign). RPBE met it. Trends between faces are barely tested. No measured case had a halogen, a precursor or a large ligand, or was on Mo or a silicide.", "In all 26 whole reactions that were checked against tabulated enthalpies (of metal halides, carbonyls and RuO₄), all four methods put the way from the gaseous precursor to the film too far uphill, by a mean 1.6 to 1.9 eV a molecule (47% to 57% of the mean size). Their spread doesn't show this error, and how it's shared among the steps is unknown.", "A random 162 steps were searched again on PET-MAD alone, about three times as hard and from another seed. In rev-vdW-DF2 its top was over 0.1 eV lower (about 14% of a typical barrier) in 24, and that much higher in 11. Only 10 of the lower ones were converged saddles that lead to the products, and those were at most 0.5 eV lower.", "As a test of the program alone, VASP made r²SCAN+rVV10 single points on the same structures for 1099 steps of smaller fragments without spin. Its barriers differed from our DFT code's by a mean 0.004 eV (0.6% of their mean size), and by at most 0.03."], "outcome": "The top is a saddle that was converged on DFT's forces, with a negative curvature along its mode. DFT relaxations from its two sides gave the structures before and after it. Those could stop at 0.05 eV/Å, so either may be a shelf and no true minimum.", "top_above_the_reactants_eV": {"rev-vdW-DF2": 0.05, "r²SCAN+rVV10": 0.04, "optB88-vdW": 0.07, "RPBE": 0.09, "range": "0.05 eV, of values near zero (0.03 eV without RPBE)"}, "reaction_energy_eV": {"rev-vdW-DF2": -0.47, "r²SCAN+rVV10": -0.49, "optB88-vdW": -0.39, "RPBE": -0.34, "range": "0.15 eV, 36% of their mean size (0.10 eV without RPBE)", "signs": "agree"}, "rates": {"about": "By transition-state theory, at kT/h over the highest in free energy of the top and the two sides, with no tunnelling, diffusion or count of equivalent paths. Where two fragments meet, a constant is per site, and is to be multiplied by both coverages. The adsorbate's atoms vibrate harmonically on a rigid slab, with imaginary modes and those under 50 cm⁻¹ raised to that, which understates the entropy of what is loosely bound.", "°C": [200, 300, 400], "forward": {"rev-vdW-DF2_zero_point_change_to_the_top_eV": -0.01, "rev-vdW-DF2_prefactor_over_the_top_at_300_°C_per_s": "2.4e+12", "log10_rate_constant_per_s": {"rev-vdW-DF2": [12.0, 12.1, 12.1], "r²SCAN+rVV10": [12.1, 12.1, 12.2], "optB88-vdW": [11.7, 11.8, 11.9], "RPBE": [11.5, 11.7, 11.8], "range": [0.6, 0.4, 0.4], "range_without_RPBE": [0.4, 0.3, 0.3]}}, "backward": {"rev-vdW-DF2_zero_point_change_to_the_top_eV": -0.01, "rev-vdW-DF2_prefactor_over_the_top_at_300_°C_per_s": "4.5e+12", "log10_rate_constant_per_s": {"rev-vdW-DF2": [7.2, 8.2, 8.9], "r²SCAN+rVV10": [7.1, 8.1, 8.8], "optB88-vdW": [7.9, 8.7, 9.3], "RPBE": [8.2, 9.0, 9.5], "range": [1.1, 0.9, 0.7], "range_without_RPBE": [0.8, 0.6, 0.5]}}}, "in_rev-vdW-DF2": {"apart": {"AlCl2*": "Al to 3 Ru; Cl to 1 Ru", "AlCl*": "Al to 3 Ru", "Cl*": "Cl to 3 Ru"}, "along_the_path": {"before": {"eV_against_the_top_on_the_structures_mesh": -0.05, "parting_Al1–Cl2_Å": 2.28, "bonded": "Al to 3 Ru; Cl to 1 Ru"}, "top": {"eV_against_the_top_on_the_structures_mesh": 0.0, "parting_Al1–Cl2_Å": 2.49, "bonded": "Al to 3 Ru; Cl to 1 Ru"}, "after": {"eV_against_the_top_on_the_structures_mesh": -0.44, "parting_Al1–Cl2_Å": 3.53, "bonded": "Al to 3 Ru; Cl to 3 Ru"}}, "at_the_top": {"bonds_to_the_slab_Å": {"Al1–Ru(s)": [2.55, 2.56, 2.67], "Cl2–Ru(s)": [2.44]}, "own_bonds_Å": {"Al1–Cl2": 2.49, "Al1–Cl3": 2.11}, "bader_charge_e": 0.47, "bader_charges_e": {"Al1": 1.86, "Cl2": -0.6, "Cl3": -0.79}, "work_function_eV": {"clean": 5.3, "with_it": 5.68}, "d_band_centre_of_the_bonded_atoms_when_clean_eV": -1.46, "largest_move_of_a_slab_atom_Å": 0.05, "wavenumbers_cm-1": "67i 30 46 92 119 126 190 257 541", "structure_Å": "Al1 0.00 0.00 2.05; Cl2 -0.10 2.47 2.33; Cl3 0.05 -0.59 4.07; Ru(s) -1.39 -0.68 0.02; Ru(s) 1.42 -0.67 0.02; Ru(s) 0.01 1.73 0.01"}}, "run_times": ["a search for a fragment's poses with the learned potential PET-MAD (67 atoms): 375 s on 16 vCPUs (AMD EPYC).", "a search for a step's saddles with the learned potential PET-MAD (67 atoms): 263 s on 16 vCPUs (AMD EPYC).", "rev-vdW-DF2 search for a saddle and its ends in our DFT code, with the learned potential PET-MAD choosing the steps, 2 runs (67 atoms): 388 to 1,754 s each on 16 vCPUs (AMD EPYC, Intel Xeon).", "rev-vdW-DF2 relaxation of a slab in our DFT code (64 atoms): 29 s on 16 vCPUs (AMD EPYC).", "rev-vdW-DF2 single point on a slab in our DFT code, with a search for lower electronic states, 3 runs (64 to 67 atoms): 16 to 310 s each on 16 vCPUs (AMD EPYC).", "r²SCAN+rVV10 single point on a slab in our DFT code, with a search for lower electronic states, 2 runs (64 to 67 atoms): 130 to 293 s each on 16 vCPUs (AMD EPYC, Intel Xeon).", "optB88-vdW single point on a slab in our DFT code, with a search for lower electronic states, 2 runs (64 to 67 atoms): 32 to 52 s each on 16 vCPUs (AMD EPYC).", "RPBE single point on a slab in our DFT code, with a search for lower electronic states, 2 runs (64 to 67 atoms): 24 to 46 s each on 16 vCPUs (AMD EPYC, Intel Xeon).", "searches for saddles and their ends with a learned potential, and not DFT (67 atoms): 12 s on one shared H100.", "rev-vdW-DF2 force constants of an adsorbate by finite differences in our DFT code (67 atoms): 472 s on 16 vCPUs (Intel Xeon)."]}